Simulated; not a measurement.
{"formula": "ScHfNb", "space_group": "P4/nmm", "property": "plasma frequency and Fermi velocity", "method": {"name": "r²SCAN", "program": "The DFT code and BoltzTraP2 26.3.1", "known_error": "In our tests on 28 metals, its plasma frequencies missed the measured ones by 13% in the median and were mostly too high, most of all in the magnets Fe and FeSn, at 1.7 and 2.6 times the measured."}, "notes": ["BoltzTraP2 interpolated the bands from 164 irreducible k-points. The sums over the Fermi surface are at 300 K, without spin–orbit coupling. The plasma frequency is Drude's, unscreened. All electrons are taken to have one mean free path λ, which isn't calculated. Correlations that make electrons heavier are left out.", "These are the figures of the magnetic order that is given, and can change much with that order.", "The remaining notes are on the crystal's structure and ground state.", "r²SCAN can give a metal moments that are too large, or that the real one lacks, and can choose the wrong order."], "caution": "The crystal's structure or ground state is in some doubt; see the notes after the results.", "values": {"plasma_frequency_eV": 4.06, "rms_fermi_velocity_1e5_m_per_s": 3.81, "resistivity_times_mean_free_path_1e-16_ohm_m2": 11.8, "lowest_plasma_frequency_eV": 1.95, "highest_plasma_frequency_eV": 4.78, "resistivity_times_mean_free_path_along_best_axis_1e-16_ohm_m2": 8.61, "resistivity_times_mean_free_path_along_worst_axis_1e-16_ohm_m2": 43.9, "spin_polarisation_of_current_percent": 4}, "structure": {"origin_choice": 2, "cell": {"a": 3.376, "c": 11.418}, "sites": [["Sc", "2c", 0.25, 0.25, 0.0951], ["Hf", "2c", 0.25, 0.25, 0.7181], ["Nb", "2c", 0.25, 0.25, 0.4355]], "relaxed_in": "r²SCAN", "starting_structure": "a calculated one from the Alexandria database"}, "ground_state": {"method": "r²SCAN", "program": "dft", "energy_above_hull_meV_per_atom": 75, "magnetic_order": "ferromagnetic", "kind_of_order_is_decided_in_this_method": false}, "notes_on_the_results": {"notes": ["The plasma frequency is 4.78 eV in the ab plane and 1.95 along c, with a root mean square of 4.06.", "The resistivity times λ is 8.61 × 10⁻¹⁶ Ω m² in the ab plane and 43.9 along c, with a harmonic mean of 11.8.", "The mean plasma frequency is 2.93 eV for the majority spin and 2.81 eV for the minority spin, which add in squares. In these sums the two spins have 0.50 and 0.44 states per eV and atom, with root-mean-square velocities of 3.76 and 3.87 × 10⁵ m/s. With one relaxation time, the current's spin polarisation is 4%, in favour of the majority spin.", "The remaining notes are on the crystal's structure and ground state.", "The magnetic order is undecided, since the lowest states are too close to rank with confidence."]}, "run_times": {"this_property": ["r²SCAN single point with band energies, 3 runs (6 atoms, 968 k-points, spin-polarised): from 23 s (bands at 164 k-points) to 27 s (bands at 72 k-points) on 16 vCPUs (AMD EPYC), summing to 74 s.", "BoltzTraP2, band interpolation and Boltzmann transport, 2 runs (6 atoms, 17 bands): 7 s (72 irreducible k-points) and 9 s (164 irreducible k-points) on 4 vCPUs (AMD EPYC).", "Together these used 21 vCPU-minutes."]}}